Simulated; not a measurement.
{"material": "amorphous Ge₃₅S₆₅", "family": "selector and phase-change alloys", "design": {"base": "Ge", "second": "S", "second_percent": 65, "third": null, "third_percent": 0, "fourth": null, "fourth_percent": 0}, "nominal_atomic_percent": {"Ge": 35.0, "S": 65.0}, "method": "One cell of this glass, which learned potentials quenched from the melt and DFT then relaxed. One cell's values scatter about the glass's. The melts were cooled under a load, which was chosen to bring six trial glasses near their measured densities. So fast a quench leaves more disorder than a real glass has, and the composition may really crystallise or unmix. VASP then calculated the cells in r²SCAN+rVV10 at one k-point, without spin. A cell counts as relaxed if no force is over 0.15 eV/Å. A learned potential proposes how the ions follow a strain or a field, and directions in which it slides are pinned. That can leave one cell's modulus a fifth too high. The moduli are Voigt's averages, an upper bound. Neighbours are counted within 0.4 Å of the sum of their covalent radii but not across four-membered rings, and their means are over the atoms. The mean bond length averages each kind of bond's median. The formation energy is from the elements' crystals and molecules, whose runs had their own cutoff and k-meshes, with no correction. The electrons' responses are plain r²SCAN's. The spectrum is of independent electrons on a finer mesh, with the empty bands raised by HSE06's shift. Tauc's line is fitted where α is 100,000 to 400,000 per cm. The index is at 1550 nm, from that spectrum alone. The index leaves out the defects' absorption, below the Tauc gap or under 0.25 eV in r²SCAN. A nearly gapless cell's index can be a fifth from the others'.", "check_against_measurements": {"summary": "Against measurements on chalcogenide films and glasses, this method's mean error, and its root-mean-square error in a change, were: density 3% low and 4% (32 cases, and 1 with no value); Young's modulus 14% low and 20% (32 cases); index 7% high and 11% (18 cases); dielectric constant κ 4% high and 24% (8 cases, and 2 with no value); Tauc gap 22% low and 29% (27 cases). Over amorphous materials of all sorts, they were 1% high and 2% for 50 bond lengths, and 1% high and 13% for 53 coordination numbers. Between like materials the Tauc gap did no better than predicting no change. There were too few cases to judge dielectric constant κ. No formation energy or thermal conductivity was compared.", "properties": {"density": {"bar": "met", "least_change_taken_as_resolved": "10%"}, "Young's modulus": {"bar": "missed, with an error in a change of 20%, against a bar of 13% and 44% for predicting no change", "least_change_taken_as_resolved": "22%"}, "refractive index": {"bar": "missed, with an error in a change of 11%, against a bar of 3.5% and 22% for predicting no change", "least_change_taken_as_resolved": "13%"}, "mean bond length": {"bar": "missed, with an error in a change of 2.7% among films, against a bar of 2% and 22% for predicting no change", "least_change_taken_as_resolved": "4%"}, "mean coordination number": {"bar": "missed, with an error in a change of 13% (15% among films), against a bar of 10% and 69% for predicting no change", "least_change_taken_as_resolved": "17%"}}, "failed": {"Tauc gap, between like materials": "an error in a change of 29%, against a bar of 9% and 24% for predicting no change"}}, "atoms_in_the_cell": {"Ge": 35, "S": 65}, "density_g_per_cm3": 2.657, "youngs_modulus_gpa": 15.927, "mean_coordination": 2.7, "mean_bond_length_angstrom": 2.239, "formation_energy_ev_per_atom": -0.272, "static_dielectric_constant": 6.633, "refractive_index": 2.084, "tauc_gap_ev": 2.38, "bulk_modulus_gpa": 10.805, "shear_modulus_gpa": 6.349, "electronic_dielectric_constant": 4.333, "hse06_gap_between_levels_at_gamma_ev": 2.03, "failures": [], "structure_from_the_learned_potential": {"cubic_cell_side_angstrom": 14.005, "positions_angstrom": {"Ge": [[11.051, 13.979, 1.491], [3.516, 8.195, 1.634], [0.229, 2.814, 9.442], [13.605, 5.864, 11.058], [4.172, 1.114, 4.935], [4.509, 4.682, 5.516], [0.26, 1.195, 12.597], [1.014, 0.929, 6.265], [12.799, 1.857, 3.673], [13.733, 12.627, 8.19], [7.164, 12.666, 9.05], [7.889, 6.42, 11.191], [12.404, 4.646, 3.865], [12.864, 7.202, 5.142], [6.402, 0.504, 11.173], [12.626, 8.729, 12.899], [1.701, 9.633, 8.663], [3.281, 7.012, 7.399], [6.5, 6.351, 8.156], [8.411, 13.189, 2.054], [5.766, 2.692, 13.009], [7.506, 10.402, 3.581], [10.763, 5.878, 12.898], [1.627, 10.298, 0.144], [3.9, 6.626, 4.216], [13.462, 12.269, 13.605], [12.456, 9.624, 6.631], [2.492, 3.745, 11.815], [7.909, 4.817, 0.574], [7.531, 7.681, 2.716], [1.719, 6.326, 13.885], [3.215, 11.998, 9.64], [7.941, 9.353, 9.157], [5.413, 12.92, 3.528], [10.318, 11.931, 8.087]], "S": [[0.204, 8.258, 0.402], [4.723, 0.755, 12.645], [0.088, 5.368, 5.166], [6.956, 4.947, 9.8], [7.66, 12.682, 11.241], [2.953, 10.223, 2.088], [6.581, 5.103, 6.268], [12.933, 1.847, 10.972], [6.359, 10.712, 8.361], [11.786, 13.314, 9.002], [10.713, 7.927, 13.795], [11.741, 7.577, 7.045], [7.673, 9.524, 1.485], [11.466, 6.61, 3.5], [8.296, 7.64, 7.803], [8.504, 5.719, 2.546], [4.76, 7.509, 8.951], [1.262, 7.528, 8.097], [7.054, 6.39, 13.294], [3.865, 8.281, 5.646], [2.398, 2.609, 9.93], [12.82, 5.013, 12.939], [13.773, 9.223, 4.888], [2.149, 10.087, 10.707], [6.442, 3.202, 1.071], [1.277, 13.248, 12.694], [12.243, 0.272, 13.562], [11.344, 2.986, 4.94], [13.974, 11.442, 1.507], [7.269, 8.572, 11.125], [3.353, 13.725, 3.39], [13.023, 7.971, 10.82], [5.761, 0.396, 9.044], [1.481, 2.779, 13.578], [4.279, 3.127, 3.987], [10.922, 11.111, 6.099], [12.341, 10.88, 12.259], [7.554, 2.322, 11.736], [1.301, 13.47, 9.378], [0.079, 12.931, 6.006], [1.839, 5.908, 11.38], [2.936, 10.934, 7.483], [3.045, 4.795, 7.161], [13.451, 10.364, 8.542], [9.869, 4.075, 13.885], [5.346, 6.994, 2.458], [8.035, 8.535, 4.678], [6.224, 0.284, 5.101], [13.585, 2.168, 7.449], [13.292, 4.837, 9.141], [2.187, 6.759, 2.78], [3.139, 1.016, 6.905], [3.515, 7.777, 13.509], [10.028, 5.961, 10.814], [9.304, 1.247, 1.976], [8.71, 13.364, 7.628], [12.957, 3.427, 2.069], [9.898, 10.343, 9.604], [0.93, 1.935, 4.293], [9.952, 12.18, 0.771], [6.303, 13.12, 1.464], [5.443, 10.826, 4.237], [12.338, 13.735, 3.255], [4.499, 4.436, 12.379], [8.714, 12.207, 4.034]]}}, "structure_relaxed_by_dft": {"cubic_cell_side_angstrom": 14.245, "positions_angstrom": {"Ge": [[11.288, 13.814, 1.623], [3.289, 8.204, 1.607], [0.147, 2.787, 9.787], [13.86, 5.92, 11.186], [4.208, 1.168, 5.167], [4.598, 4.823, 5.625], [14.155, 1.577, 13.562], [0.969, 1.029, 6.471], [13.25, 1.961, 3.506], [14.106, 12.842, 8.411], [7.464, 12.969, 9.155], [8.124, 6.635, 11.223], [12.809, 4.744, 3.947], [13.116, 7.327, 5.329], [6.671, 0.619, 11.272], [12.847, 8.886, 12.909], [1.809, 9.769, 8.837], [3.369, 7.171, 7.472], [6.699, 6.646, 8.135], [8.663, 13.048, 2.674], [5.963, 2.927, 12.951], [7.141, 10.463, 3.94], [10.991, 6.041, 13.043], [1.395, 10.441, 0.146], [3.763, 6.622, 4.216], [13.416, 12.523, 13.712], [12.799, 9.842, 6.768], [2.658, 3.78, 11.899], [8.031, 5.098, 0.411], [7.284, 7.832, 2.759], [1.63, 6.311, 14.004], [3.345, 12.147, 9.762], [8.204, 9.612, 9.182], [5.418, 13.157, 3.764], [10.671, 12.189, 8.23]], "S": [[0.102, 8.282, 0.201], [5.007, 0.911, 12.753], [0.087, 5.475, 5.456], [7.226, 5.215, 9.735], [7.94, 13.024, 11.349], [2.655, 10.174, 2.193], [6.687, 5.376, 6.257], [13.211, 1.92, 11.381], [6.644, 11.022, 8.421], [12.143, 13.483, 9.263], [10.882, 8.14, 13.791], [12.016, 7.82, 7.222], [7.361, 9.815, 1.763], [11.754, 6.681, 3.669], [8.539, 7.911, 7.804], [8.562, 6.084, 2.373], [4.954, 7.825, 8.884], [1.383, 7.643, 8.302], [7.177, 6.601, 13.278], [3.667, 8.349, 5.587], [2.378, 2.774, 9.952], [13.028, 5.119, 13.088], [14.062, 9.343, 5.01], [2.338, 10.222, 10.868], [6.577, 3.451, 0.814], [0.953, 13.702, 13.224], [11.686, 14.019, 13.698], [11.69, 2.968, 4.76], [13.718, 11.344, 1.301], [7.532, 8.799, 11.142], [3.436, 14.141, 3.494], [13.225, 8.013, 10.862], [5.994, 0.402, 9.135], [1.986, 2.883, 13.723], [4.523, 3.169, 4.187], [11.293, 11.373, 6.233], [12.8, 10.983, 12.139], [7.798, 2.49, 11.736], [1.403, 13.604, 9.694], [0.152, 13.207, 6.219], [1.858, 5.993, 11.564], [3.028, 11.055, 7.607], [3.226, 4.928, 7.345], [13.805, 10.547, 8.689], [10.049, 4.334, 14.163], [5.17, 6.997, 2.419], [7.578, 8.476, 4.846], [6.196, 0.183, 5.438], [13.747, 2.107, 7.737], [13.554, 4.859, 9.302], [2.057, 6.649, 2.773], [3.125, 1.115, 7.109], [3.468, 7.787, 13.737], [10.213, 5.955, 10.957], [9.634, 0.803, 2.5], [9.076, 13.674, 7.802], [13.574, 3.707, 2.108], [10.144, 10.584, 9.712], [1.029, 2.052, 4.495], [10.281, 11.815, 1.762], [6.592, 13.224, 1.838], [5.084, 11.069, 4.458], [13.177, 14.105, 2.816], [4.748, 4.555, 12.019], [8.43, 12.117, 4.697]]}}, "run_times": ["melt and quench on a learned NEP in LAMMPS, and an anneal on PET-MAD-S 1.6, 6 runs (100 atoms): 862 to 2,202 s each on 4 vCPUs (AMD EPYC, Intel Xeon).", "r²SCAN+rVV10 relaxation in VASP, 6 runs (100 atoms): 244 to 1,373 s each on 16 vCPUs (AMD EPYC, Intel Xeon).", "r²SCAN response to a field in VASP, 4 runs (100 atoms): 1,299 to 2,143 s each on 16 vCPUs (AMD EPYC, Intel Xeon).", "r²SCAN+rVV10 force constants in VASP, 4 runs (100 atoms): 427 to 1,240 s each on 16 vCPUs (AMD EPYC, Intel Xeon).", "r²SCAN+rVV10 elastic constants in VASP, 6 runs (100 atoms): 688 to 1,077 s each on 16 vCPUs (AMD EPYC, Intel Xeon).", "HSE06 levels in VASP, 4 runs (100 atoms): 141 to 526 s each on 16 vCPUs (AMD EPYC, Intel Xeon).", "r²SCAN optical spectrum in VASP, 4 runs (100 atoms): 365 to 1,320 s each on 16 vCPUs (AMD EPYC, Intel Xeon)."]}